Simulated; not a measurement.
{"formula": "In3GaO6", "space_group": "Ia-3", "property": "relaxed structure and formation energy", "method": {"name": "r²SCAN", "program": "dft", "known_error": "On oxides and halides in our tests, it missed measured formation enthalpies by 0.07 eV per atom and volumes by 1% on average. Its competing phases and elements may have used one too. Put on one zero, their energies agreed within 0.13 meV per atom in nine of ten, but about one magnetic run in fifty ended in another state."}, "notes": ["A learned potential took the relaxation's first steps, and DFT finished it. No distortion of lower symmetry was looked for, except any that an order of spins or orbitals brings, so the crystal may be unstable against one.", "The hull is built from a list of measured and predicted phases of these elements, in the same method. Most of those were relaxed by a learned potential and then loosely by DFT, which in a few left the potential's cell as it was.", "The formation energy is relative to tetragonal In, α-Ga and O₂ molecules.", "The gap of an oxide of Zn, Cd, In or tetravalent Sn in r²SCAN is often half the real one."], "values": {"formation_energy_eV_per_atom": -1.872, "energy_above_hull_meV_per_atom": 39, "cohesive_energy_eV_per_atom": 4.58, "band_gap_eV": 1.78, "gap_is_direct": false, "least_direct_gap_eV": 1.85, "density_g_per_cm3": 6.91, "volume_Å3_per_atom": 12.26, "magnetic_order": "none", "dimensions_of_bonding": 3, "is_polar": false, "nearest_neighbours_Å": {"Ga–O": 2.03, "In–O": 2.13}, "neighbours": {"In": "6 O (2 at 2.13, 2 at 2.19 and 2 at 2.22 Å)", "Ga": "6 O at 2.03 Å [GaO₆ octahedron, angles 82 to 98°]", "O": "1 Ga at 2.03 Å and 3 In (1 at 2.13, 1 at 2.19 and 1 at 2.22 Å)"}, "shortest_distances_of_other_pairs_Å": {"In–Ga": 3.27, "In–In": 3.29}, "lowest_mixture_of_other_formulas": [{"formula": "In2O3", "space_group": "Ia-3", "share_of_atoms": 0.5, "formation_energy_eV_per_atom": -1.851, "structure_is_from": "the Materials Project"}, {"formula": "InGaO3", "space_group": "P6_3/mmc", "share_of_atoms": 0.5, "formation_energy_eV_per_atom": -1.971, "structure_is_from": "the Materials Project"}], "energy_above_that_mixture_meV_per_atom": 39}, "structure": {"cell": {"a": 9.935}, "sites": [["In", "24d", 0.2864, 0, 0.25], ["Ga", "8a", 0, 0, 0], ["O", "48e", 0.0868, 0.1331, 0.6291]], "relaxed_in": "r²SCAN", "before_relaxation": {"source": "an ordered model of a disordered alloy, made by putting other elements into a structure from the Materials Project or the Crystallography Open Database and relaxing it with the learned potential PET-OMat", "space_group": "Ia-3", "cell": {"a": 10.079}, "sites": [["In", "24d", 0.2861, 0, 0.25], ["Ga", "8a", 0, 0, 0], ["O", "48e", 0.0872, 0.1329, 0.6295]]}}, "notes_on_the_results": {"notes": ["Through its 6 O, In shares edges with 4 In and 2 Ga, and corners with 4 In (In–O–In 122°) and 2 Ga. Through its 6 O, Ga shares edges with 6 In, and corners with 6 In.", "Another structure of this formula, one from Alexandria in space group R-3, lies 19 meV per atom below the crystal. That structure has a formation energy of −1.891 eV per atom and 12.2 Å³ per atom, and is listed with 20 atoms in its primitive cell. On its own mesh of k-points, that structure's gap is 2.0 eV in r²SCAN.", "No moments survive from a start with parallel spins.", "The band gap is indirect, from a point near k = (0.31, 0, 0) to Γ. At their nearest, the two edges' k-points lie 0.20 Å⁻¹ apart. The least direct gap lies at Γ. Here k is in the reciprocal axes of the conventional cell."]}, "run_times": {"relaxation_and_ground_state": ["The learned potential PET-MAD, first guess at the structure, which DFT may not use (40 atoms): 17 s on 4 vCPUs (AMD EPYC).", "r²SCAN single point, 2 runs (40 atoms): 17 s (5×5×5 k-mesh) and 21 s (3×3×3 k-mesh, spin-polarised) on 4 vCPUs.", "r²SCAN relaxation (40 atoms, 3×3×3 k-mesh, 3 steps): 15 s on 4 vCPUs (Intel Xeon 6975P-C).", "r²SCAN single point with band energies, 2 runs (40 atoms, 3×3×3 k-mesh): 10 s (bands at 14 k-points) and 12 s (bands at 25 k-points) on 16 vCPUs (AMD EPYC).", "Together these used 11 vCPU-minutes."]}}